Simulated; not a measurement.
{"material": "amorphous Ta₁O₂.₁₄N₀.₂₄ on SiGe₃", "family": "amorphous insulators on silicon, germanium and other cubic channels", "design": {"channel": "SiGe3", "host": "Ta", "guest": null, "share": 0.2, "nitrogen": 0.1}, "what": "one periodic stack of amorphous Ta₁O₂.₁₄N₀.₂₄ and SiGe₃(001), with two interfaces", "formula": "Ta36Ge64N10O91Si24", "method": "A stack is periodic, with two abrupt interfaces on SiGe₃(001), and has no native oxide, interlayer, hydrogen or fixed charge. The insulator has just enough extra anions to take the electrons of the faces' cut bonds. The channel is an unstrained, ordered cell of eight atoms, and not a random alloy. The insulator was melted and quenched between the faces by the learned potential PET-MAD, with every mass set to 25 u, under restraints that keep the channel whole, its back bonds free of anions, the anions apart and the film unpolarised. Then r²SCAN relaxed it for up to about eight steps at one k-point, with the channel's inner planes held, and lined up the two sides by the potentials at their atoms. The insulator's edges are medians over 6 cells of the glass alone, which PET-MAD quenched and r²SCAN relaxed. They are from PBE0 with 1/ε∞ of exact exchange, in one snapshot of PET-MAD's zero-point and 300 K vibrations. The channel's edges are HSE06's at r²SCAN's lattice, with the valence edge raised as spin–orbit coupling raises r²SCAN's. The code is our DFT code, but for the channel's lattice and spin–orbit shift and the glass's ε∞, which are VASP's.", "check_against_measurements": {"summary": "This method failed its check, against internal photoemission from one group on 12 channels and photoemission from seven groups on silicon. Between channels, a change in the insulator's conduction edge over the channel's valence edge was 0.68 eV off (root mean square), where 0.5 was allowed and predicting no change gives 0.70. A change of insulator was 0.69 eV off for electrons, against 0.64, and 0.87 for holes, against 0.92. Without silica, both were about twice as far off as predicting no change. Against internal photoemission, the conduction edges of insulators other than silica lay 0.5 eV too low on silicon, on average, and 0.5 eV too high on germanium. Barriers for holes were 0.7 eV too high on average, and Al₂O₃'s and HfO₂'s on silicon 0.9 to 2.3 eV too high. Nine of the alloy channels weren't compared, SiGe among them. The channel's gap, which the barrier for electrons subtracts, is unchecked, as are the density, the permittivity and the bonds.", "properties": {}}, "caveats": ["The potential feels no long-range field, and it sets where the ions near the interface end up, and so the interface's dipole. Melting eight pairs again in r²SCAN moved their mean barriers by up to 0.7 eV, and the standard errors leave that out.", "A stack has a gap if r²SCAN gives it over 0.3 eV at its one k-point. The others are averaged in, and the mean is unsound if they are the majority.", "By our own rule, a cell is partly crystallised if its cations' strongest Bragg peak is over half a perfect crystal's. Glassy ones have 0.15 to 0.4 of it, and some lie between.", "The hybrid's gaps of these glasses can miss those of real films by about 2 eV either way. Silica's is 9.9 eV against a measured 8.9 (Afanas'ev and Stesmans, 2000)."], "this_stack": {"electron_barrier_ev": 1.381, "hole_barrier_ev": 2.587, "r2scan_gap_at_one_k_point_ev": 0.981}, "mean_of_all_stacks": {"electron_barrier_ev": 0.939, "hole_barrier_ev": 3.028, "percent_with_a_gap": 100.0}, "partly_crystallised": false, "strongest_bragg_peak_of_the_cations": 0.359, "mean_atom_of_the_channel_faces": {"bonds_to_insulator_anions": 2.125, "bonds_to_insulator_cations": 0.125, "bonds_along_the_face": 0.0, "share_with_under_four_bonds": 0.062}, "largest_force_left_ev_angstrom": 0.277, "quench_ps": 13.8, "structure_from_learned_potential": {"lattice_angstrom": [[11.229, 0.0, 0.0], [0.0, 11.229, 0.0], [0.0, 0.0, 31.681]], "sites_fractional": [["Ge", 0.0315, 0.0162, 0.4411], ["Ge", 0.2449, 0.2308, 0.4359], ["Ge", 0.0272, 0.5071, 0.4379], ["Ge", 0.2357, 0.7194, 0.4482], ["Ge", 0.528, 0.0086, 0.4374], ["Ge", 0.7305, 0.2384, 0.4438], ["Ge", 0.5263, 0.5382, 0.4467], ["Ge", 0.7445, 0.7434, 0.4365], ["Ge", 0.3835, 0.1178, 0.3951], ["Ge", 0.3771, 0.6244, 0.3994], ["Ge", 0.8772, 0.1261, 0.4005], ["Ge", 0.8824, 0.6204, 0.397], ["Si", 0.1389, 0.3761, 0.394], ["Si", 0.1373, 0.8706, 0.4006], ["Si", 0.6249, 0.3839, 0.4019], ["Si", 0.6337, 0.8752, 0.3925], ["Si", 0.2512, 0.9953, 0.3548], ["Si", 0.2564, 0.503, 0.3536], ["Si", 0.7555, 0.0041, 0.354], ["Si", 0.7497, 0.4987, 0.3559], ["Ge", 0.002, 0.2529, 0.3551], ["Ge", 0.0057, 0.7539, 0.3556], ["Ge", 0.5053, 0.2571, 0.3555], ["Ge", 0.499, 0.7519, 0.3541], ["Ge", 0.1264, 0.1236, 0.3101], ["Ge", 0.3736, 0.3764, 0.3101], ["Ge", 0.1264, 0.6236, 0.3101], ["Ge", 0.3736, 0.8764, 0.3101], ["Ge", 0.6264, 0.1236, 0.3101], ["Ge", 0.8736, 0.3764, 0.3101], ["Ge", 0.6264, 0.6236, 0.3101], ["Ge", 0.8736, 0.8764, 0.3101], ["Ge", 0.0014, 0.9986, 0.2648], ["Ge", 0.2486, 0.2514, 0.2648], ["Ge", 0.0014, 0.4986, 0.2648], ["Ge", 0.2486, 0.7514, 0.2648], ["Ge", 0.5014, 0.9986, 0.2648], ["Ge", 0.7486, 0.2514, 0.2648], ["Ge", 0.5014, 0.4986, 0.2648], ["Ge", 0.7486, 0.7514, 0.2648], ["Ge", 0.3736, 0.1236, 0.2205], ["Ge", 0.3736, 0.6236, 0.2205], ["Ge", 0.8736, 0.1236, 0.2205], ["Ge", 0.8736, 0.6236, 0.2205], ["Si", 0.1264, 0.3764, 0.2205], ["Si", 0.1264, 0.8764, 0.2205], ["Si", 0.6264, 0.3764, 0.2205], ["Si", 0.6264, 0.8764, 0.2205], ["Si", 0.2486, 0.9986, 0.1772], ["Si", 0.2486, 0.4986, 0.1772], ["Si", 0.7486, 0.9986, 0.1772], ["Si", 0.7486, 0.4986, 0.1772], ["Ge", 0.0014, 0.2514, 0.1772], ["Ge", 0.0014, 0.7514, 0.1772], ["Ge", 0.5014, 0.2514, 0.1772], ["Ge", 0.5014, 0.7514, 0.1772], ["Ge", 0.1264, 0.1236, 0.1329], ["Ge", 0.3736, 0.3764, 0.1329], ["Ge", 0.1264, 0.6236, 0.1329], ["Ge", 0.3736, 0.8764, 0.1329], ["Ge", 0.6264, 0.1236, 0.1329], ["Ge", 0.8736, 0.3764, 0.1329], ["Ge", 0.6264, 0.6236, 0.1329], ["Ge", 0.8736, 0.8764, 0.1329], ["Ge", 0.9972, 0.0036, 0.0867], ["Ge", 0.244, 0.2607, 0.0852], ["Ge", 0.0003, 0.5035, 0.0851], ["Ge", 0.2496, 0.7523, 0.0848], ["Ge", 0.4897, 0.0072, 0.0876], ["Ge", 0.742, 0.2655, 0.0906], ["Ge", 0.4951, 0.5104, 0.0817], ["Ge", 0.7453, 0.7551, 0.0891], ["Ge", 0.364, 0.131, 0.0399], ["Ge", 0.3564, 0.6307, 0.0312], ["Ge", 0.8695, 0.1462, 0.0494], ["Ge", 0.8437, 0.6124, 0.0432], ["Si", 0.1302, 0.3903, 0.0379], ["Si", 0.1277, 0.8856, 0.0413], ["Si", 0.64, 0.3907, 0.0413], ["Si", 0.6236, 0.8872, 0.0488], ["Si", 0.2094, 0.0396, 0.9948], ["Si", 0.1939, 0.5361, 0.975], ["Si", 0.7283, 0.0355, 0.0123], ["Si", 0.7703, 0.4484, 0.9804], ["Ge", 0.9951, 0.2532, 0.9988], ["Ge", 0.9983, 0.7347, 0.0127], ["Ge", 0.5288, 0.2391, 0.0046], ["Ge", 0.499, 0.7864, 0.9967], ["Ta", 0.1727, 0.9897, 0.8893], ["Ta", 0.8524, 0.2405, 0.6369], ["O", 0.0121, 0.9489, 0.9176], ["O", 0.4424, 0.3342, 0.8661], ["O", 0.1217, 0.5941, 0.5627], ["O", 0.7174, 0.3464, 0.9459], ["Ta", 0.9501, 0.296, 0.7474], ["Ta", 0.2993, 0.3818, 0.8293], ["O", 0.9014, 0.1759, 0.699], ["Ta", 0.2893, 0.6747, 0.884], ["Ta", 0.8448, 0.9447, 0.9245], ["O", 0.5285, 0.1554, 0.8044], ["Ta", 0.8231, 0.2448, 0.9015], ["Ta", 0.8801, 0.8893, 0.5271], ["O", 0.4637, 0.5449, 0.4972], ["O", 0.0604, 0.4676, 0.6243], ["N", 0.8033, 0.5632, 0.9444], ["O", 0.9811, 0.1741, 0.5173], ["O", 0.5224, 0.5765, 0.6282], ["O", 0.5953, 0.8804, 0.6353], ["O", 0.9701, 0.1246, 0.7706], ["O", 0.7923, 0.826, 0.4808], ["O", 0.8484, 0.5191, 0.8095], ["Ta", 0.9091, 0.3301, 0.5264], ["Ta", 0.0864, 0.0379, 0.6059], ["O", 0.8501, 0.5721, 0.7176], ["O", 0.0751, 0.912, 0.8393], ["O", 0.3683, 0.8913, 0.6413], ["Ta", 0.5459, 0.0205, 0.7703], ["N", 0.6313, 0.1198, 0.4621], ["O", 0.4489, 0.7063, 0.6838], ["Ta", 0.5395, 0.6222, 0.8412], ["N", 0.0532, 0.3979, 0.716], ["O", 0.5954, 0.6922, 0.9659], ["O", 0.1558, 0.9806, 0.6546], ["O", 0.1189, 0.6186, 0.461], ["O", 0.3178, 0.0218, 0.8647], ["O", 0.4863, 0.3506, 0.9639], ["O", 0.0925, 0.5601, 0.7849], ["Ta", 0.1876, 0.4351, 0.5855], ["O", 0.3659, 0.5456, 0.8486], ["Ta", 0.1523, 0.1953, 0.5189], ["N", 0.6761, 0.0794, 0.7298], ["O", 0.677, 0.8755, 0.9253], ["N", 0.0429, 0.606, 0.882], ["O", 0.2825, 0.2731, 0.4892], ["Ta", 0.4691, 0.7513, 0.6237], ["Ta", 0.7378, 0.5258, 0.7609], ["O", 0.8715, 0.9335, 0.7769], ["O", 0.4778, 0.7189, 0.7969], ["O", 0.9139, 0.6415, 0.635], ["O", 0.4836, 0.9861, 0.7087], ["Ta", 0.6247, 0.0172, 0.6675], ["O", 0.4032, 0.944, 0.7852], ["O", 0.882, 0.4846, 0.5546], ["O", 0.4664, 0.9085, 0.9592], ["Ta", 0.1925, 0.5174, 0.7321], ["O", 0.849, 0.9414, 0.8565], ["O", 0.6728, 0.2892, 0.8746], ["O", 0.1572, 0.4139, 0.8531], ["O", 0.5381, 0.0042, 0.8704], ["O", 0.9127, 0.4116, 0.9839], ["O", 0.3035, 0.7365, 0.4989], ["O", 0.1218, 0.4353, 0.9455], ["O", 0.771, 0.2928, 0.4944], ["Ta", 0.3295, 0.7843, 0.7795], ["O", 0.8727, 0.1734, 0.8501], ["O", 0.0904, 0.1161, 0.8614], ["O", 0.2568, 0.8754, 0.7298], ["O", 0.2831, 0.3074, 0.6144], ["Ta", 0.0058, 0.4958, 0.828], ["O", 0.5826, 0.5305, 0.8982], ["N", 0.1039, 0.344, 0.5454], ["O", 0.9189, 0.3975, 0.8882], ["Ta", 0.7038, 0.6913, 0.9203], ["O", 0.2812, 0.5925, 0.9372], ["O", 0.2928, 0.6493, 0.748], ["O", 0.3117, 0.4874, 0.6888], ["O", 0.4356, 0.7363, 0.8856], ["O", 0.0728, 0.6304, 0.9753], ["Ta", 0.5687, 0.0147, 0.9296], ["O", 0.6026, 0.5256, 0.7218], ["Ta", 0.9654, 0.6053, 0.5802], ["Ta", 0.8358, 0.0336, 0.7278], ["Ta", 0.9637, 0.0485, 0.8264], ["Ta", 0.3904, 0.6461, 0.5403], ["O", 0.1, 0.1286, 0.997], ["Ta", 0.56, 0.3648, 0.9105], ["Ta", 0.4764, 0.5383, 0.683], ["O", 0.7978, 0.3629, 0.75], ["O", 0.4948, 0.3559, 0.6714], ["O", 0.1951, 0.0866, 0.5636], ["O", 0.0968, 0.6185, 0.696], ["O", 0.4863, 0.1712, 0.9155], ["O", 0.4937, 0.9503, 0.49], ["O", 0.0085, 0.171, 0.6241], ["N", 0.1411, 0.1226, 0.4594], ["O", 0.5255, 0.7249, 0.5629], ["O", 0.5309, 0.1529, 0.5513], ["Ta", 0.4378, 0.1433, 0.8567], ["O", 0.2439, 0.7462, 0.8267], ["O", 0.9787, 0.9425, 0.5787], ["Ta", 0.6047, 0.0525, 0.5192], ["O", 0.2836, 0.412, 0.7722], ["O", 0.303, 0.2141, 0.8257], ["O", 0.6073, 0.5117, 0.8057], ["O", 0.2351, 0.0193, 0.9449], ["O", 0.9978, 0.9432, 0.4904], ["O", 0.7984, 0.9477, 0.6799], ["Ta", 0.7726, 0.8065, 0.8129], ["Ta", 0.0032, 0.7765, 0.8769], ["N", 0.6191, 0.1088, 0.984], ["O", 0.9051, 0.7358, 0.5492], ["O", 0.8303, 0.9636, 0.9835], ["O", 0.7358, 0.702, 0.7704], ["O", 0.9269, 0.7365, 0.8258], ["O", 0.7439, 0.0872, 0.9137], ["O", 0.1787, 0.8064, 0.8996], ["O", 0.6444, 0.6384, 0.4569], ["O", 0.8512, 0.3914, 0.6584], ["O", 0.6463, 0.9183, 0.7972], ["O", 0.7178, 0.1434, 0.6416], ["O", 0.8387, 0.2704, 0.5792], ["O", 0.4953, 0.1156, 0.6394], ["O", 0.7517, 0.9898, 0.543], ["Ta", 0.3943, 0.2406, 0.6524], ["O", 0.0004, 0.3403, 0.8012], ["Ta", 0.31, 0.9707, 0.6869], ["N", 0.8698, 0.769, 0.9165], ["Ta", 0.965, 0.5254, 0.6782], ["O", 0.9655, 0.4166, 0.4769], ["O", 0.3052, 0.1481, 0.6909], ["N", 0.6799, 0.7169, 0.8575], ["Ta", 0.9735, 0.51, 0.9286], ["O", 0.3301, 0.4982, 0.5617], ["O", 0.3277, 0.7109, 0.5948], ["O", 0.9336, 0.2129, 0.9455]]}, "structure_after_r2scan": {"lattice_angstrom": [[11.229, 0.0, 0.0], [0.0, 11.229, 0.0], [0.0, 0.0, 31.681]], "sites_fractional": [["Ge", 0.023, 0.0076, 0.4414], ["Ge", 0.2367, 0.2236, 0.4368], ["Ge", 0.0232, 0.504, 0.4401], ["Ge", 0.2329, 0.7108, 0.4486], ["Ge", 0.5215, 0.0115, 0.4411], ["Ge", 0.7242, 0.2351, 0.4457], ["Ge", 0.5248, 0.529, 0.444], ["Ge", 0.7352, 0.7391, 0.4368], ["Ge", 0.3788, 0.1162, 0.3964], ["Ge", 0.3729, 0.6181, 0.3991], ["Ge", 0.8702, 0.1207, 0.4026], ["Ge", 0.8799, 0.619, 0.3989], ["Si", 0.133, 0.3722, 0.396], ["Si", 0.1339, 0.8656, 0.4019], ["Si", 0.6275, 0.3796, 0.4016], ["Si", 0.6274, 0.8761, 0.3951], ["Si", 0.2482, 0.9919, 0.3552], ["Si", 0.2513, 0.4973, 0.3536], ["Si", 0.751, 0.0018, 0.3544], ["Si", 0.7499, 0.4982, 0.3556], ["Ge", 0.9973, 0.249, 0.3558], ["Ge", 0.004, 0.7507, 0.3557], ["Ge", 0.5048, 0.2542, 0.3556], ["Ge", 0.4958, 0.7509, 0.3546], ["Ge", 0.1264, 0.1236, 0.3101], ["Ge", 0.3736, 0.3764, 0.3101], ["Ge", 0.1264, 0.6236, 0.3101], ["Ge", 0.3736, 0.8764, 0.3101], ["Ge", 0.6264, 0.1236, 0.3101], ["Ge", 0.8736, 0.3764, 0.3101], ["Ge", 0.6264, 0.6236, 0.3101], ["Ge", 0.8736, 0.8764, 0.3101], ["Ge", 0.0014, 0.9986, 0.2648], ["Ge", 0.2486, 0.2514, 0.2648], ["Ge", 0.0014, 0.4986, 0.2648], ["Ge", 0.2486, 0.7514, 0.2648], ["Ge", 0.5014, 0.9986, 0.2648], ["Ge", 0.7486, 0.2514, 0.2648], ["Ge", 0.5014, 0.4986, 0.2648], ["Ge", 0.7486, 0.7514, 0.2648], ["Ge", 0.3736, 0.1236, 0.2205], ["Ge", 0.3736, 0.6236, 0.2205], ["Ge", 0.8736, 0.1236, 0.2205], ["Ge", 0.8736, 0.6236, 0.2205], ["Si", 0.1264, 0.3764, 0.2205], ["Si", 0.1264, 0.8764, 0.2205], ["Si", 0.6264, 0.3764, 0.2205], ["Si", 0.6264, 0.8764, 0.2205], ["Si", 0.2486, 0.9986, 0.1772], ["Si", 0.2486, 0.4986, 0.1772], ["Si", 0.7486, 0.9986, 0.1772], ["Si", 0.7486, 0.4986, 0.1772], ["Ge", 0.0014, 0.2514, 0.1772], ["Ge", 0.0014, 0.7514, 0.1772], ["Ge", 0.5014, 0.2514, 0.1772], ["Ge", 0.5014, 0.7514, 0.1772], ["Ge", 0.1264, 0.1236, 0.1329], ["Ge", 0.3736, 0.3764, 0.1329], ["Ge", 0.1264, 0.6236, 0.1329], ["Ge", 0.3736, 0.8764, 0.1329], ["Ge", 0.6264, 0.1236, 0.1329], ["Ge", 0.8736, 0.3764, 0.1329], ["Ge", 0.6264, 0.6236, 0.1329], ["Ge", 0.8736, 0.8764, 0.1329], ["Ge", 0.9992, 0.9981, 0.0878], ["Ge", 0.2487, 0.254, 0.085], ["Ge", 0.005, 0.4992, 0.0852], ["Ge", 0.2532, 0.7472, 0.0857], ["Ge", 0.494, 1.0, 0.0878], ["Ge", 0.7462, 0.2591, 0.0902], ["Ge", 0.4953, 0.5066, 0.0815], ["Ge", 0.75, 0.7492, 0.0901], ["Ge", 0.3629, 0.1146, 0.0397], ["Ge", 0.3515, 0.6206, 0.0306], ["Ge", 0.8674, 0.131, 0.0489], ["Ge", 0.834, 0.5968, 0.0438], ["Si", 0.1261, 0.3759, 0.0376], ["Si", 0.1234, 0.872, 0.043], ["Si", 0.6334, 0.3753, 0.0411], ["Si", 0.6233, 0.8719, 0.0494], ["Si", 0.2056, 0.0206, 0.9971], ["Si", 0.1831, 0.5085, 0.9763], ["Si", 0.7289, 0.014, 0.0127], ["Si", 0.76, 0.4158, 0.981], ["Ge", 0.9924, 0.238, 0.9995], ["Ge", 0.9978, 0.7102, 0.0177], ["Ge", 0.5285, 0.2157, 0.0051], ["Ge", 0.4991, 0.7672, 0.9984], ["Ta", 0.1759, 0.9524, 0.8919], ["Ta", 0.8693, 0.2031, 0.6373], ["O", 0.0119, 0.9069, 0.9199], ["O", 0.4448, 0.2983, 0.8639], ["O", 0.0975, 0.5729, 0.5695], ["O", 0.7145, 0.3123, 0.9461], ["Ta", 0.9566, 0.2561, 0.7487], ["Ta", 0.2984, 0.3442, 0.8298], ["O", 0.9151, 0.1377, 0.7012], ["Ta", 0.2884, 0.6387, 0.8841], ["Ta", 0.8451, 0.908, 0.9261], ["O", 0.5313, 0.1202, 0.8022], ["Ta", 0.8271, 0.217, 0.9015], ["Ta", 0.8586, 0.8906, 0.5271], ["O", 0.4652, 0.5165, 0.4951], ["O", 0.0826, 0.4196, 0.6325], ["N", 0.7868, 0.5333, 0.9472], ["O", 0.972, 0.1651, 0.5118], ["O", 0.544, 0.5314, 0.624], ["O", 0.6175, 0.8213, 0.6401], ["O", 0.9802, 0.085, 0.7725], ["O", 0.7708, 0.8246, 0.4824], ["O", 0.851, 0.4811, 0.8087], ["Ta", 0.9051, 0.3203, 0.5274], ["Ta", 0.0892, 0.0067, 0.6046], ["O", 0.8559, 0.532, 0.7184], ["O", 0.0775, 0.8764, 0.8407], ["O", 0.3902, 0.8443, 0.6394], ["Ta", 0.5519, 0.986, 0.7679], ["N", 0.6115, 0.1316, 0.4674], ["O", 0.4612, 0.6476, 0.6817], ["Ta", 0.5374, 0.5844, 0.8389], ["N", 0.0598, 0.3625, 0.7196], ["O", 0.5862, 0.6665, 0.9663], ["O", 0.1639, 0.9246, 0.6477], ["O", 0.1149, 0.6145, 0.4645], ["O", 0.321, 0.9889, 0.8683], ["O", 0.4852, 0.321, 0.9627], ["O", 0.0983, 0.5218, 0.786], ["Ta", 0.184, 0.4102, 0.5852], ["O", 0.3655, 0.51, 0.8484], ["Ta", 0.143, 0.1788, 0.5187], ["N", 0.6908, 0.0331, 0.7289], ["O", 0.6786, 0.8425, 0.9261], ["N", 0.0452, 0.5741, 0.8812], ["O", 0.2731, 0.2603, 0.4911], ["Ta", 0.4905, 0.7012, 0.622], ["Ta", 0.7441, 0.4824, 0.7599], ["O", 0.8756, 0.8966, 0.7797], ["O", 0.4771, 0.6835, 0.7953], ["O", 0.9153, 0.6007, 0.6358], ["O", 0.4916, 0.9528, 0.7073], ["Ta", 0.642, 0.969, 0.6675], ["O", 0.41, 0.912, 0.786], ["O", 0.8627, 0.4699, 0.5572], ["O", 0.4695, 0.8871, 0.9595], ["Ta", 0.2026, 0.4809, 0.7317], ["O", 0.8534, 0.902, 0.8588], ["O", 0.6753, 0.2543, 0.8745], ["O", 0.1581, 0.3768, 0.8552], ["O", 0.5428, 0.9734, 0.8702], ["O", 0.9028, 0.3879, 0.9859], ["O", 0.31, 0.7218, 0.4989], ["O", 0.1016, 0.4144, 0.9466], ["O", 0.7624, 0.2867, 0.497], ["Ta", 0.3314, 0.7559, 0.778], ["O", 0.8782, 0.138, 0.8519], ["O", 0.0908, 0.0768, 0.865], ["O", 0.2702, 0.8547, 0.7272], ["O", 0.2908, 0.2791, 0.601], ["Ta", 0.0094, 0.4597, 0.8282], ["O", 0.5782, 0.497, 0.8973], ["N", 0.088, 0.3248, 0.5469], ["O", 0.9105, 0.375, 0.8906], ["Ta", 0.6927, 0.6601, 0.9203], ["O", 0.2724, 0.5583, 0.9376], ["O", 0.288, 0.6213, 0.7471], ["O", 0.3261, 0.4436, 0.6913], ["O", 0.4352, 0.6979, 0.8871], ["O", 0.0674, 0.6103, 0.978], ["Ta", 0.5737, 0.9888, 0.9294], ["O", 0.6092, 0.4645, 0.719], ["Ta", 0.9406, 0.6001, 0.5783], ["Ta", 0.8523, 0.991, 0.7279], ["Ta", 0.9655, 0.0101, 0.828], ["Ta", 0.3945, 0.6206, 0.537], ["O", 0.1097, 0.1239, 0.997], ["Ta", 0.56, 0.3306, 0.9096], ["Ta", 0.4903, 0.4822, 0.6782], ["O", 0.8024, 0.319, 0.752], ["O", 0.4976, 0.3083, 0.6523], ["O", 0.1879, 0.0595, 0.5603], ["O", 0.102, 0.5812, 0.6971], ["O", 0.489, 0.1414, 0.914], ["O", 0.4838, 0.9625, 0.4973], ["O", 0.0297, 0.1429, 0.6284], ["N", 0.1383, 0.1083, 0.4596], ["O", 0.5354, 0.6915, 0.5607], ["O", 0.4951, 0.1599, 0.5642], ["Ta", 0.4411, 0.1085, 0.8549], ["O", 0.2507, 0.7177, 0.8263], ["O", 0.9599, 0.9385, 0.5789], ["Ta", 0.582, 0.0717, 0.5244], ["O", 0.2892, 0.3775, 0.773], ["O", 0.302, 0.1763, 0.8254], ["O", 0.6089, 0.4746, 0.8046], ["O", 0.2303, 0.9867, 0.948], ["O", 0.9803, 0.9344, 0.4907], ["O", 0.8234, 0.9008, 0.6812], ["Ta", 0.7699, 0.7666, 0.8114], ["Ta", 0.0004, 0.7431, 0.8765], ["N", 0.6203, 0.0875, 0.9838], ["O", 0.8829, 0.7371, 0.5501], ["O", 0.83, 0.9369, 0.9847], ["O", 0.7334, 0.6616, 0.7696], ["O", 0.9246, 0.6996, 0.8257], ["O", 0.7495, 0.053, 0.915], ["O", 0.1794, 0.7704, 0.9], ["O", 0.631, 0.639, 0.4577], ["O", 0.8594, 0.3502, 0.6622], ["O", 0.6486, 0.8829, 0.7971], ["O", 0.7478, 0.0931, 0.6424], ["O", 0.8504, 0.2448, 0.5807], ["O", 0.5331, 0.0556, 0.6347], ["O", 0.7256, 0.9957, 0.5418], ["Ta", 0.4243, 0.1903, 0.6234], ["O", 0.001, 0.3019, 0.8035], ["Ta", 0.3214, 0.9348, 0.679], ["N", 0.8687, 0.7259, 0.9177], ["Ta", 0.975, 0.4846, 0.6783], ["O", 0.9592, 0.4162, 0.4799], ["O", 0.3243, 0.1038, 0.6635], ["N", 0.6761, 0.6813, 0.8569], ["Ta", 0.9603, 0.4974, 0.9294], ["O", 0.3108, 0.481, 0.5539], ["O", 0.3432, 0.6669, 0.5956], ["O", 0.9334, 0.1896, 0.9466]]}, "definitions": "The barrier for holes is the channel's valence edge less the insulator's, and that for electrons is the insulator's conduction edge less the channel's. By our own rule, the glass's valence edge passes over one filled level for every 20 anions, which in oxides usually puts it 0.2 to 0.7 eV under the highest, and with nitrogen can put it further. Its conduction edge passes over up to as many empty levels that are spread over fewer than ten atoms.", "run_times": ["r²SCAN and HSE06 on the channel's crystal in our DFT code (8 atoms): 227 s on 16 vCPUs (AMD EPYC).", "melt, quench and vibrations of the glass with PET-MAD, 6 runs (98 atoms): 808 to 2,066 s each on 4 vCPUs (AMD EPYC, Intel Xeon).", "r²SCAN relaxation of the glass in our DFT code, 6 runs (98 atoms): 106 to 384 s each on 16 vCPUs (AMD EPYC).", "levels of the glass in our DFT code, once with HSE06 and twice with dielectric-dependent PBE0, 6 runs (98 atoms): 179 to 394 s each on 16 vCPUs (AMD EPYC).", "melt and quench of the insulator on the channel with PET-MAD, 10 runs (225 atoms): 708 to 1,067 s each on 16 vCPUs (AMD EPYC, Intel Xeon).", "r²SCAN relaxation of the stack in our DFT code, 10 runs (225 atoms): 377 to 1,140 s each on 16 vCPUs (Intel Xeon)."]}